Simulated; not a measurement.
{"formula": "TmAgTe2", "space_group": "P-3m1", "property": "Bader charges", "method": {"name": "r²SCAN+rVV10, with Bader's analysis of the density", "program": "our DFT code", "known_error": "In our tests on ten compounds of lanthanides with 4f in the core, our DFT code's charge on the lanthanide was 0.03 to 0.08 e higher than VASP's, and no other element's differed by more."}, "notes": ["A Bader charge is not an oxidation state: in a salt it's usually smaller, and in an alloy it also counts how the atoms share the space.", "Our own script averages the atoms' charges, and gives any maximum of the density on a bond between two like atoms of a non-metal or metalloid to those atoms.", "The values leave out spin–orbit coupling.", "The remaining notes are on the crystal's structure and ground state.", "Tm is calculated as trivalent, with its 4f electrons held in the core, so their moment and levels are left out. Its PAW file is pslibrary's, regenerated with an added f projector that was set by agreement with VASP.", "Tm's empty 4f level may really lie below the conduction band, and narrow the gap.", "r²SCAN+rVV10 puts Cu's and Ag's filled d levels too high, so such a compound's gap is typically 0.6 to 1.1 eV too narrow, and can close.", "With spin–orbit coupling a gap in r²SCAN+rVV10 is usually too narrow, so it needn't be nearer the real one than the gap without.", "The ground state's values with spin–orbit coupling are our DFT code's without it, plus the changes that VASP finds in r²SCAN, since our DFT code can't add it with our PAW files that hold 4f electrons in the core."], "caution": "The crystal's structure or ground state is in some doubt; see the notes after the results.", "values": {"mean_charges_e": {"Ag": 0.25, "Tm": 1.76, "Te": -1.0}, "mean_basin_volumes_Å3": {"Ag": 20.3, "Tm": 16.2, "Te": 37.0}}, "structure": {"cell": {"a": 4.289, "c": 6.942}, "sites": [["Ag", "1a", 0, 0, 0], ["Tm", "1b", 0, 0, 0.5], ["Te", "2d", "1/3", "2/3", 0.2472]], "relaxed_in": "r²SCAN+rVV10", "starting_structure": "a calculated one from the Materials Project"}, "ground_state": {"method": "r²SCAN+rVV10", "program": "our DFT code", "energy_above_hull_meV_per_atom": 5, "magnetic_order_without_4f_moments": "none"}, "notes_on_the_results": {"notes": ["The remaining notes are on the crystal's structure and ground state.", "The ground state's band edges weren't searched for again with spin–orbit coupling, so its gap with that may be too wide."]}, "run_times": {"this_property": ["Our DFT code, r²SCAN+rVV10 single point with Bader charges (4 atoms, 450 k-points): 11 s on 4 vCPUs (AMD EPYC)."]}}